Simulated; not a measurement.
{"material": "amorphous Al₆₀Si₂₂Ti₁₈ oxide", "nominal_atomic_percent": {"Al": 22.22, "O": 62.96, "Si": 8.15, "Ti": 6.67}, "how_its_cells_were_made": "The learned potential PET-MAD-S 1.6 cooled 6 melts of about 99 atoms (starting temperature 3500 to 4200 K) at 76 to 93 K/ps, with its pressure corrected to DFT's, to 45% of their starting temperature, and then to 300 K in a few ps. VASP, in r²SCAN+rVV10 without spin, then relaxed each glass's atoms and volume at 0 K. Springs kept the hot anions from pairing. So fast a quench leaves more disorder than a real glass has, and the composition may really crystallise or unmix.", "cell": "Number 2 of 6. One cell's values scatter about the glass's.", "atoms_in_the_cell": {"Al": 22, "O": 61, "Si": 8, "Ti": 6}, "structure": {"method": "A learned potential's quench, last relaxed in r²SCAN+rVV10 by our DFT code.", "cubic_cell_side_angstrom": 10.499, "positions_angstrom": {"Al": [[6.09, 1.92, 7.6], [0.47, 9.32, 1.28], [7.31, 4.22, 8.76], [9.53, 1.81, 4.92], [5.32, 9.03, 7.3], [7.05, 6.56, 6.93], [2.81, 5.55, 1.87], [7.32, 6.01, 3.61], [1.56, 8.12, 7.61], [5.15, 3.96, 2.64], [9.48, 4.08, 10.35], [8.88, 6.84, 1.19], [4.0, 6.16, 6.63], [9.18, 6.86, 8.93], [8.73, 9.67, 9.97], [1.12, 0.79, 9.65], [5.94, 0.01, 10.29], [6.63, 0.45, 4.94], [3.03, 0.47, 1.63], [3.17, 0.68, 7.28], [5.59, 6.72, 1.1], [3.49, 9.51, 9.91]], "O": [[9.56, 5.79, 10.4], [9.14, 3.57, 8.69], [6.55, 1.62, 9.66], [9.71, 10.22, 2.25], [6.79, 9.84, 6.38], [10.43, 10.12, 10.26], [1.99, 6.57, 3.07], [2.79, 8.07, 9.03], [0.86, 8.6, 4.4], [0.45, 0.78, 4.7], [5.98, 1.81, 5.78], [9.35, 9.6, 5.79], [4.84, 6.83, 10.04], [9.2, 1.85, 6.63], [2.38, 6.13, 0.3], [8.58, 7.97, 10.2], [4.58, 5.54, 2.03], [4.65, 4.46, 6.6], [0.38, 3.91, 6.76], [6.3, 10.12, 3.4], [4.09, 8.76, 3.94], [8.16, 7.86, 7.28], [7.12, 5.51, 5.55], [0.24, 5.91, 5.01], [5.42, 7.27, 7.06], [1.3, 9.69, 6.77], [4.39, 0.15, 0.56], [10.41, 7.74, 1.72], [8.38, 10.22, 8.37], [5.25, 9.5, 9.03], [7.68, 3.89, 0.04], [6.6, 4.36, 3.57], [2.22, 9.49, 1.03], [3.04, 1.08, 3.21], [9.7, 3.46, 4.43], [0.33, 3.44, 0.63], [6.55, 7.57, 3.95], [4.4, 1.92, 8.01], [4.08, 6.21, 4.8], [2.72, 3.48, 9.74], [5.52, 2.83, 1.37], [2.66, 1.83, 6.08], [8.11, 1.05, 4.16], [1.9, 1.5, 0.65], [3.3, 5.65, 8.26], [4.12, 9.95, 6.58], [5.31, 8.33, 1.69], [2.64, 3.8, 1.89], [7.73, 5.84, 8.39], [5.5, 4.13, 9.24], [2.56, 0.14, 8.9], [2.6, 7.33, 6.4], [9.03, 6.33, 3.11], [1.77, 3.87, 4.48], [4.52, 3.3, 4.18], [0.57, 1.91, 8.52], [6.94, 3.39, 7.25], [0.15, 7.38, 8.21], [7.41, 10.07, 0.64], [7.99, 1.91, 1.49], [7.2, 6.31, 1.59]], "Si": [[6.85, 2.59, 0.54], [0.37, 4.29, 5.17], [8.3, 9.42, 6.98], [1.89, 3.16, 0.61], [0.43, 9.85, 5.42], [10.08, 2.76, 7.61], [3.32, 6.59, 9.6], [5.56, 8.62, 3.25]], "Ti": [[0.19, 7.03, 3.57], [8.08, 0.34, 2.36], [6.01, 3.88, 5.45], [2.95, 7.48, 4.53], [2.87, 2.41, 4.44], [4.0, 3.76, 8.48]]}}, "density": {"method": "The volume that VASP's r²SCAN+rVV10 gave after the learned potential's quench.", "known_error": "It was 4% from the measured density (root mean square) in 45 oxide glasses and dense films.", "g_per_cm3": 2.99}, "thermal_conductivity": {"method": "Calculated by the harmonic theory of Allen and Feldman, in r²SCAN+rVV10 without spin, by our plane-wave PAW DFT code. That relaxed the cell's atoms again at its volume, to 0.003 eV/Å, and found its force constants by perturbation theory, at 500 eV and Γ. They were interpolated to 4×4×4 wavevectors, with the long-ranged forces of the Born charges. A mode's diffusivity sums its couplings to the others by the heat flux, and we gave that sum's delta function a Gaussian's standard deviation of 1.5 meV, which is four spacings of the lower half of the modes. The modes have Bose–Einstein statistics, and the structure is frozen at every temperature. Anharmonicity, the long free paths of sound waves, any electrons' heat and a film's interfaces are left out.", "known_error": "It usually reads low, and it failed its check on films. For about 55 bulk oxide glasses at room temperature, it gave a median 0.8 of the measured value, and 0.65 to 1.1 for eight in ten. About a quarter of those were measured as diffusivities, which we multiplied by our own heat capacities. For 19 oxide and nitride films the median was 0.8 too, but that range was 0.5 to 1.6, and it predicted the changes between one laboratory's films no better than assuming none. In–Zn and In–Ga–Zn oxides read 0.45 to 0.75, and no oxide of Hf or Zr could be checked. Other temperatures are nearly unchecked, and the cold values can be much lower still, as Si₃N₄'s was at 100 K.", "at_300_k_w_per_m_k": 1.14, "along_x_y_and_z_at_300_k_w_per_m_k": [1.13, 1.13, 1.16], "by_temperature_w_per_m_k": {"100 K": 0.507, "150 K": 0.745, "200 K": 0.919, "250 K": 1.05, "300 K": 1.14, "400 K": 1.26, "500 K": 1.34, "600 K": 1.38}}, "dielectric_response": {"method": "Perturbation theory in r²SCAN+rVV10 by our DFT code, on a shifted 2×2×2 mesh, with the ions' part from the harmonic modes at Γ. One soft mode can dominate that part in a cell.", "known_error": "These weren't themselves checked against measurements. In 356 oxide cells both constants were a median 2% above those of a method in VASP, whose static constant erred by about 25% against measured oxides. That one was 1.6 to 1.8 times too high for five of nine films with much La or Zr, and only 0.4 to 0.6 of the four highest measured constants, those of Nb₂O₅, SrTa₂O₆, LaLuO₃ and a bismuth borate.", "electronic_dielectric_constant": 2.97, "static_dielectric_constant": 8.48, "mean_born_charges_e": {"Al": 2.83, "O": -1.85, "Si": 3.35, "Ti": 3.94}}, "run_times": ["r²SCAN+rVV10 relaxation, perturbation theory with a field and Allen–Feldman sums in our DFT code (97 atoms): 415 s on 16 vCPUs (AMD EPYC)."]}